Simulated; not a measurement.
{"formula": "CaF2", "space_group": "P6_3/mmc", "property": "electronic permittivity and Born charges", "method": {"name": "HSE06 perturbation theory, with the ions held, on the structure from r²SCAN", "program": "dft", "known_error": "In our tests of HSE06 on 19 crystals without moments, the electronic permittivity was typically 2% from the measured one, and at worst 35% too low."}, "notes": ["The indices and the reflectance, at normal incidence, hold well below the gap and above the vibrations, and the polarisability is by Clausius and Mossotti's relation. A single permittivity is a mean over directions, and the single index and the reflectance follow from the mean electronic permittivity. The principal indices are listed lowest first, and the birefringence is their spread.", "Tensors have x along a and y in the plane of a and b, and a Born tensor is that of the atom at its site's listed position, with a row for each direction of the field. An element's sites are numbered in the structure's order.", "The remaining notes are on the crystal's structure and ground state.", "The gap of a halide in r²SCAN is typically 25 to 35% too narrow, by our tests."], "caution": "Some of these results are doubtful; see the notes after them.", "structure": {"cell": {"a": 3.861, "c": 5.579}, "sites": [["Ca", "2c", "1/3", "2/3", 0.25], ["F", "2a", 0, 0, 0], ["F", "2d", "1/3", "2/3", 0.75]], "relaxed_in": "r²SCAN", "starting_structure": "a calculated one from the Materials Cloud three-dimensional crystals database, as copied in the data set Massive Atomic Diversity"}, "values": {"electronic_permittivity": 2.32, "refractive_index": 1.52, "principal_refractive_indices": [1.488, 1.54, 1.54], "birefringence": 0.051, "reflectance_below_the_gap": 0.043, "electronic_polarisability_Å3_per_formula_unit": 2.63, "electronic_permittivity_tensor": [[2.37, 0, 0], [0, 2.37, 0], [0, 0, 2.21]], "born_charges_e": [{"site": "Ca", "mean": 2.43, "tensor": [[2.57, 0, 0], [0, 2.57, 0], [0, 0, 2.16]]}, {"site": "F1", "mean": -1.21, "tensor": [[-1.25, 0, 0], [0, -1.25, 0], [0, 0, -1.12]]}, {"site": "F2", "mean": -1.23, "tensor": [[-1.31, 0, 0], [0, -1.31, 0], [0, 0, -1.05]]}]}, "measured": ["Measured on CaF2 (fluorite, Fm-3m): electronic permittivity 2.05 (300 K, FT-IR reflectivity and transmittance with Lorentz fit).", "Measured on CaF2 (Fm-3m): electronic permittivity 2.04.", "Measured on CaF2 (Fm-3m): electronic permittivity 2.06.", "Measured on CaF2 (fluorite): refractive index 1.433 (red light).", "Measured on CaF2 (cubic, Fm-3m): refractive index 1.4338 (single crystal, at 589 nm, 298 K).", "Measured on CaF2 (Fm-3m): refractive index 1.434 (at 589 nm).", "Measured on CaF2 (Fm-3m): size of the birefringence 0.0025 (evaporated film, from columnar microstructure, optic axis normal to film)."], "ground_state": {"method": "r²SCAN", "program": "dft", "energy_above_hull_meV_per_atom": 191, "magnetic_order": "none"}, "notes_on_the_results": {"notes": ["The structure's stability wasn't tested in HSE06. In r²SCAN a vibration at Γ is imaginary, at 127i cm⁻¹.", "The remaining notes are on the crystal's structure and ground state.", "The crystal lies 191 meV per atom above another structure of this formula, a measured one (COD 2300449) in space group Fm-3m."]}, "run_times": {"this_property": ["HSE06 single point (6 atoms, 48 k-points): 4 s on 16 vCPUs (AMD EPYC).", "HSE06 DFPT permittivity and Born charges with their ground state (6 atoms, 48 k-points, 4×4×4 k-mesh for the field's response in a reduced basis, 256-point k-mesh for the sum of the electric susceptibility, 3×3×3 k-mesh for the exact exchange in that response): 1.7 min on 16 vCPUs (AMD EPYC).", "Together these used 28 vCPU-minutes."]}}